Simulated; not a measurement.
{"formula": "BaGeN2", "space_group": "Cmce", "property": "band gap", "method": {"name": "HSE06, without phonons or spin–orbit coupling, but for the values that name the coupling", "program": "dft", "known_error": "In our tests on 150 semiconductors to which it gave 1 to 4 eV, HSE06 missed the measured gap by 0.3 eV on average, and was up to about 1 eV too narrow in ionic ones."}, "structure": {"cell": {"a": 5.807, "b": 11.868, "c": 7.701}, "sites": [["Ba", "8f", 0, 0.1715, 0.0714], ["Ge", "8f", 0, 0.0554, 0.6453], ["N", "8e", 0.25, 0.3775, 0.25], ["N", "8f", 0, 0.1004, 0.4066]], "relaxed_in": "r²SCAN", "starting_structure": "a calculated one from the Open Quantum Materials Database"}, "values": {"band_gap_eV": 3.41, "gap_type": "direct", "valence_top_at": "Γ", "conduction_bottom_at": "Γ", "least_direct_gap_eV": 3.41, "band_gap_with_spin_orbit_eV": 3.41}, "ground_state": {"method": "r²SCAN", "program": "dft", "energy_above_hull_meV_per_atom": 0, "band_gap_eV": 2.7, "magnetic_order": "none"}, "notes_on_the_results": {"notes": ["Spin–orbit coupling doesn't change the gap in r²SCAN on this structure, and so is taken not to change HSE06's."]}, "run_times": {"this_property": ["HSE06 single point with band energies (16 atoms, 45 k-points, bands at 7 k-points): 22 s on 16 vCPUs (AMD EPYC).", "r²SCAN+SOC single point with band energies (16 atoms, 45 k-points, with a search for the band edges over many further k-points): 23 s on 16 vCPUs (AMD EPYC).", "Together these used 12 vCPU-minutes.", "Of these, the runs added for a study of the band edges with spin–orbit coupling (methods run: r²SCAN+SOC) used 6.1 vCPU-minutes.", "A calculation may also rest on runs that weren't added for it."]}}